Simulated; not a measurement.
{"formula": "K3Na2HgF9", "space_group": "P-3m1", "property": "relaxed structure and formation energy", "method": {"name": "r²SCAN", "program": "dft", "known_error": "On oxides and halides in our tests, it missed measured formation enthalpies by 0.07 eV per atom and volumes by 1% on average. Its competing phases and elements may have used any of our builds. Put on one zero, their energies agreed within 0.13 meV per atom in nine of ten, but about one magnetic run in fifty ended in another state."}, "notes": ["A learned potential took the relaxation's first steps, and DFT finished it. No distortion of lower symmetry was looked for, except any that an order of spins or orbitals brings, so the crystal may be unstable against one.", "The values with spin–orbit coupling rest on a further run, with no atom moved and the spins started along c. All the others leave it out.", "The hull is built from a list of measured and predicted phases of these elements, in the same method. Most of those were relaxed by a learned potential and then loosely by DFT, which in a few left the potential's cell as it was.", "A label such as K1 counts that element's sites, in the structure's order.", "The formation energy is relative to bcc K, bcc Na, solid Hg and F₂ molecules.", "Our list of phases has no other structure of this formula, so none was compared.", "r²SCAN can choose the wrong magnetic order, or give one to a crystal that really has none."], "caution": "Some of these results are doubtful; see the notes after them.", "structure": {"cell": {"a": 6.09, "c": 7.603}, "sites": [["K", "1a", 0, 0, 0], ["K", "2d", "1/3", "2/3", 0.2561], ["Na", "2d", "1/3", "2/3", 0.8348], ["Hg", "1b", 0, 0, 0.5], ["F", "3e", 0.5, 0, 0], ["F", "6i", 0.1573, 0.8427, 0.6655]], "relaxed_in": "r²SCAN", "before_relaxation": {"source": "a calculated one from the Alexandria database", "space_group": "P-3m1", "cell": {"a": 6.21, "c": 7.804}, "sites": [["K", "1a", 0, 0, 0], ["K", "2d", "1/3", "2/3", 0.2643], ["Na", "2d", "1/3", "2/3", 0.8319], ["Hg", "1b", 0, 0, 0.5], ["F", "3e", 0.5, 0, 0], ["F", "6i", 0.1582, 0.8418, 0.6683]]}}, "values": {"formation_energy_eV_per_atom": -2.338, "energy_above_hull_meV_per_atom": 40, "cohesive_energy_eV_per_atom": 3.21, "band_gap_eV": 0.05, "gap_is_direct": false, "least_direct_gap_eV": 0.07, "density_g_per_cm3": 3.64, "volume_Å3_per_atom": 16.28, "magnetic_order": "ferromagnetic", "kind_of_order_is_decided_in_this_method": false, "net_moment_μB_per_formula_unit": 2.0, "formation_energy_with_spin_orbit_eV_per_atom": -2.345, "band_gap_with_spin_orbit_eV": 0.0, "dimensions_of_bonding": 3, "is_polar": false, "nearest_neighbours_Å": {"Hg–F": 2.08, "Na–F": 2.16, "K–F": 2.62}, "neighbours": {"K1": "12 F at 3.04 Å [KF₁₂ cuboctahedron]", "K2": "9 F (3 at 2.62 and 6 at 3.10 Å) [3 more F at 3.62 Å]", "Na": "6 F (3 at 2.16 and 3 at 2.26 Å) [NaF₆ octahedron]", "Hg": "6 F at 2.08 Å [HgF₆ octahedron]", "F1": "2 Na at 2.16 Å (180° apart) and 4 K (2 at 2.62 and 2 at 3.04 Å)", "F2": "1 Hg at 2.08 Å, 1 Na at 2.26 Å and 3 K (1 at 3.04 and 2 at 3.10 Å)"}, "shortest_distances_of_other_pairs_Å": {"K–Na": 3.2, "K–Hg": 3.8}, "lowest_mixture_of_other_formulas": [{"formula": "K2HgF6", "space_group": "P-3m1", "share_of_atoms": 0.6, "formation_energy_eV_per_atom": -2.0, "structure_is_by_analogy": true}, {"formula": "NaF", "space_group": "Fm-3m", "share_of_atoms": 0.267, "formation_energy_eV_per_atom": -2.951, "structure_is_from": "the Materials Project"}, {"formula": "KF", "space_group": "Fm-3m", "share_of_atoms": 0.133, "formation_energy_eV_per_atom": -2.929, "structure_is_from": "the Materials Project"}], "energy_above_that_mixture_meV_per_atom": 40}, "notes_on_the_results": {"notes": ["Through its 6 F, Na shares corners with 3 Na (Na–F–Na 180°) and 3 Hg. Through its 6 F, Hg shares corners with 6 Na. That count leaves out K.", "The magnetic order is undecided, since the lowest states are too close to rank with confidence.", "The Hg ions lie on a symmetry axis and, by a rough count from the net moment, may have their d level partly filled. Uniform strains that split it led to no clearly lower state, but no run started from a Jahn–Teller distortion that alternates from ion to ion. So r²SCAN could have missed a gap that needs such a distortion, or an order of the orbitals or charges.", "The band gap is indirect, from Γ to L. Both edges of the gap belong to the minority spin. The least direct gap within one spin lies at L.", "With spin–orbit coupling any gap is at most 0.05 eV.", "In r²SCAN, a gap as narrow as this crystal's is often half the real one, or less."]}, "run_times": {"relaxation_and_ground_state": ["The learned potential PET-MAD, first guess at the structure, which DFT may not use (15 atoms): 13 s on 4 vCPUs (AMD EPYC).", "r²SCAN single point, 7 runs (15 atoms): from 14 s (100 k-points, light settings) to 31 s (4×4×4 k-mesh, spin-polarised, light settings) on 4 vCPUs (Intel Xeon), summing to 2.6 min.", "r²SCAN single point, 6 runs (spin-polarised): from 11 s (30 atoms, 72 k-points, light settings) to 38 s (30 atoms, 256 k-points) on 16 vCPUs, summing to 2.2 min.", "r²SCAN relaxation (15 atoms, 144 k-points, spin-polarised, 6 steps): 18 s on 16 vCPUs (Intel Xeon).", "r²SCAN single point with band energies, 4 runs (15 atoms, spin-polarised): from 20 s (144 k-points, bands at 15 k-points) to 47 s (8×8×8 k-mesh, bands at 117 k-points) on 16 vCPUs (Intel Xeon), summing to 2.0 min.", "r²SCAN+SOC single point with band energies (15 atoms, 144 k-points, bands at 15 k-points): 54 s on 16 vCPUs (Intel Xeon).", "Together these used 97 vCPU-minutes."]}}